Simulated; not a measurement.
{"formula": "Hf2MoB6", "space_group": "P6/mmm", "property": "orbital make-up of the electronic states", "method": {"name": "r²SCAN, with Löwdin's projections of the states", "program": "our DFT code", "known_error": "In our tests on 61 crystals, our DFT code and VASP agreed within 0.05 eV on a centre and 1 point on a share nine times in ten, but another choice of orbitals often changes a share by 10 to 60% of itself, and typically moves a centre by 0.1 eV, or by 0.3 for an early metal's d and 0.7 for a metal's p."}, "notes": ["Our DFT code projects the states on free atoms' orbitals, made orthogonal by Löwdin's method, and our own script averages over energy, so counts and shares are approximate.", "A shell's centre is the mean energy of the middle 80% of its filled states, over all its element's atoms, and its marks are the means around their 10% and 90% points. Its count includes its share of the bonds, so a formally empty shell has one too.", "Energies are from the Fermi level, and states are counted down to −17 eV. A shell may have gaps between its marks, so its centre is a mean and needn't be a level. Weight in a distant band can pull a mark far out, and the centre too.", "Densities of states are of both spins, and are converged to about 5%, except beside narrow peaks and in dips. Those at the Fermi level are averaged over about 0.1 eV, so beside a steep edge they take in its tail.", "The rest of the states lies in shells that aren't named, such as most elements' outer s, or in no orbital, as between the atoms. Most metals' empty p shells aren't projected on, so their neighbours' counts and shares take in part of that weight.", "These states are calculated without spin–orbit coupling, which would split Hf 5d.", "The remaining notes are on the crystal's structure and ground state.", "r²SCAN can give a metal moments that are too large, or that the real one lacks, and can choose the wrong order."], "caution": "The crystal's structure or ground state is in some doubt; see the notes after the results.", "structure": {"cell": {"a": 5.352, "c": 3.446}, "sites": [["Hf", "2c", "1/3", "2/3", 0], ["Mo", "1a", 0, 0, 0], ["B", "6k", 0.3305, 0, 0.5]], "relaxed_in": "r²SCAN", "starting_structure": "a calculated one from the Alexandria database"}, "values": {"filled_shells": {"Hf 5d": {"electrons_per_atom": 3.0, "centre_eV": -4.67, "lower_mark_eV": -10.5, "upper_mark_eV": -1.2}, "Mo 4d": {"electrons_per_atom": 5.0, "centre_eV": -3.76, "lower_mark_eV": -8.4, "upper_mark_eV": -0.5}, "B 2p": {"electrons_per_atom": 2.5, "centre_eV": -5.8, "lower_mark_eV": -10.5, "upper_mark_eV": -2.9}}, "states_at_the_fermi_level_per_eV_per_atom": 0.28, "mean_states_per_eV_per_atom_in_ranges_from_the_fermi_level": {"−1.5 to 0 eV": 0.17, "−0.3 to 0 eV": 0.26, "0 to 0.3 eV": 0.32, "0 to 1.5 eV": 0.29}, "shares_at_the_fermi_level_percent": {"Mo 4d": 45, "Hf 5d": 30, "B 2p": 22, "the rest": 3}, "states_at_the_fermi_level_per_eV_per_atom_of_its_element": {"Hf 5d": 0.38, "Mo 4d": 1.14, "B 2p": 0.094}}, "ground_state": {"method": "r²SCAN", "program": "our DFT code", "energy_above_hull_meV_per_atom": 71, "magnetic_order": "ferromagnetic", "kind_of_order_is_decided_in_this_method": false}, "notes_on_the_results": {"notes": ["Within 1.5 eV of the Fermi level the density of states, per eV and atom and averaged over about 0.1 eV, is highest (0.33) at +0.50 eV. Within 1.5 eV of the Fermi level it is lowest (0.062) at −1.25 eV.", "The remaining notes are on the crystal's structure and ground state.", "The magnetic order is undecided, since the lowest states are too close to rank with confidence."]}, "run_times": {"this_property": ["Our DFT code, r²SCAN single point with density of states, 2 runs (9 atoms, 3,724-point k-mesh for the density of states, spin-polarised): 24 s (640 k-points) and 34 s (2,304 k-points) on 16 vCPUs (AMD EPYC)."]}}